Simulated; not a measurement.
{"formula": "CsAuH4", "space_group": "C2/c", "property": "band gap", "method": {"name": "HSE06, without phonons or spin–orbit coupling, but for the values that name the coupling", "program": "dft", "known_error": "In our tests on crystals other than halides to which it gave 4 to 6 eV, HSE06 missed 14 measured band gaps by 0.4 eV on average, nearly always too narrow, and 28 edges of absorption by as much, either way."}, "notes": ["HSE06's band edges were sought on its k-mesh, at points where the ground state's bands lie at or near their edges, and where its own levels pointed to a narrower gap. So a place that symmetry doesn't fix is usually taken from those bands, and is only rough.", "The change that spin–orbit coupling makes to the gap is from HSE06 made self-consistent with it.", "Coordinates of k are in the reciprocal axes of the conventional cell."], "values": {"band_gap_eV": 4.77, "gap_type": "indirect", "valence_top_at": "Γ", "conduction_bottom_at": "near k = (0.45, 0.32, −0.12)", "least_direct_gap_eV": 5.05, "least_direct_gap_at": "near k = (0.23, 0.28, −0.1)", "band_gap_with_spin_orbit_eV": 4.71, "least_direct_gap_with_spin_orbit_eV": 4.94}, "structure": {"cell": {"a": 10.352, "b": 5.63, "c": 8.846, "beta": 108.93}, "sites": [["Cs", "4e", 0, 0.213, 0.25], ["Au", "4c", 0.25, 0.25, 0], ["H", "8f", 0.0861, 0.2979, 0.9338], ["H", "8f", 0.2231, 0.0107, 0.0893]], "relaxed_in": "r²SCAN", "starting_structure": "a calculated one, made by putting other elements into a structure from the Materials Project or the Crystallography Open Database and relaxing it with the learned potential PET-OMat"}, "ground_state": {"method": "r²SCAN", "program": "dft", "energy_above_hull_meV_per_atom": 36, "band_gap_eV": 4.14, "band_gap_with_spin_orbit_eV": 4.08, "magnetic_order": "none"}, "run_times": {"this_property": ["HSE06 single point with band energies, 2 runs (12 atoms): 7 s (18 k-points, bands at 2 k-points) and 10 s (30 k-points, bands at 6 k-points) on 16 vCPUs (AMD EPYC).", "HSE06+SOC single point with band energies (12 atoms, 18 k-points, bands at 2 k-points): 47 s on 16 vCPUs (AMD EPYC).", "Together these used 17 vCPU-minutes."]}}